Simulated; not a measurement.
{"formula": "Y10Ga3Si3", "space_group": "P-62m", "property": "Bader charges", "method": {"name": "r²SCAN, with Bader's analysis of the density", "program": "our DFT code", "known_error": "In our tests on over 100 crystals, our DFT code's and VASP's mean charges of an element differed by 0.01 e in the median, and by about 0.3 e at most, in perchlorates, where our DFT code's match a calculation with all the electrons."}, "notes": ["Sites are numbered by element in the order of the structure's list, and are given only where an element's atoms differ by 0.05 e or more.", "A Bader charge is not an oxidation state: in a salt it's usually smaller, and in an alloy it also counts how the atoms share the space.", "Our own script averages the atoms' charges, and gives any maximum of the density on a bond between two like atoms of a non-metal or metalloid to those atoms.", "Electrons between the atoms, as in an electride, count as an atom's unless the density has a maximum there."], "caution": "The crystal's structure or ground state is in some doubt; see the notes after the results.", "structure": {"cell": {"a": 8.502, "c": 6.554}, "sites": [["Y", "3f", 0.2442, 0, 0], ["Y", "3g", 0.7541, 0, 0.5], ["Y", "4h", "1/3", "2/3", 0.2482], ["Ga", "3f", 0.6014, 0, 0], ["Si", "3g", 0.395, 0, 0.5]], "relaxed_in": "r²SCAN", "starting_structure": "a calculated one, made by putting other elements into a structure from the Materials Project or the Crystallography Open Database and relaxing it with the learned potential PET-OMat"}, "values": {"mean_charges_e": {"Y": 1.39, "Ga": -2.31, "Si": -2.32}, "charges_of_unlike_sites_e": {"Y1": 1.3, "Y2": 1.33, "Y3": 1.51}, "mean_basin_volumes_Å3": {"Y": 19.5, "Ga": 35.5, "Si": 35.9}, "electrons_outside_the_atoms_per_formula_unit": 0.05}, "ground_state": {"method": "r²SCAN", "program": "our DFT code", "energy_above_hull_meV_per_atom": 10, "magnetic_order": "ferrimagnetic", "kind_of_order_is_decided_in_this_method": false}, "notes_on_the_results": {"notes": ["The density has maxima away from the nuclei, whose 0.05 electrons per formula unit belong to no atom.", "The remaining notes are on the crystal's structure and ground state.", "The magnetic order is undecided, since the lowest states are too close to rank with confidence. DFT often gives a metal weak moments that the real one lacks, so this one's may not be real."]}, "run_times": {"this_property": ["Our DFT code, r²SCAN single point with Bader charges (16 atoms, 288 k-points, spin-polarised): 67 s on 16 vCPUs (AMD EPYC)."]}}